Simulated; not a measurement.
{"formula": "V3SI3Br4", "space_group": "Cm", "property": "orbital make-up of the electronic states", "method": {"name": "r²SCAN+U+rVV10 (U = 1 eV on V), with Löwdin's projections of the states", "program": "our DFT code", "known_error": "In our tests on eleven compounds of Cr to Ni, VASP's U, which acts on other orbitals than our DFT code's, gave the d states 1 to 9 points more of the valence edge, in one made the lowest empty state another band's, and moved the d states' centre up by up to 0.4 eV and the anion's p down by up to 0.6 in the five where those were compared, while another choice of orbitals often changes a share by 10 to 60% of itself."}, "notes": ["Our DFT code projects the states on free atoms' orbitals, made orthogonal by Löwdin's method, and our own script averages over energy, so counts and shares are approximate.", "A shell's centre is the mean energy of the middle 80% of its filled states, over all its element's atoms, and its marks are the means around their 10% and 90% points. Its count includes its share of the bonds, so a formally empty shell has one too.", "Energies are from the valence-band top, and states are counted down to −17 eV. A shell may have gaps between its marks, so its centre is a mean and needn't be a level. Weight in a distant band can pull a mark far out, and the centre too.", "The U lowers the filled states of the shell that it acts on and raises the empty ones, so these figures depend on its size.", "The shares of the highest filled and the lowest empty state are means over any states that are degenerate with them. Those within 0.3 eV can differ, since a flatter band nearby can outweigh that state.", "The rest of the states lies in shells that aren't named, such as most elements' outer s, or in no orbital, as between the atoms. Most metals' empty p shells aren't projected on, so their neighbours' counts and shares take in part of that weight.", "These states are calculated without spin–orbit coupling, which would split Br 4p and I 5p.", "The remaining notes are on the crystal's structure and ground state.", "In our tests on five chlorides and bromides, the gap in r²SCAN with a U was up to 1.5 eV too narrow.", "With spin–orbit coupling a gap in r²SCAN+U+rVV10 is usually too narrow, so it needn't be nearer the real one than the gap without.", "r²SCAN+U+rVV10 can choose the wrong magnetic order, or give one to a crystal that really has none.", "With a U, an order of the d orbitals can distort a crystal far more than it really does."], "caution": "The crystal's structure or ground state is in some doubt; see the notes after the results.", "structure": {"cell": {"a": 13.125, "b": 7.498, "c": 6.348, "beta": 90.29}, "sites": [["V", "2a", 0, 0, 0], ["V", "4b", 0.2369, 0.2327, 0.9972], ["S", "2a", 0.1591, 0, 0.8037], ["I", "2a", 0.6593, 0, 0.7434], ["I", "4b", 0.409, 0.2496, 0.7478], ["Br", "2a", 0.3221, 0, 0.235], ["Br", "2a", 0.8245, 0, 0.2213], ["Br", "4b", 0.0784, 0.2415, 0.2316]], "relaxed_in": "r²SCAN+U+rVV10 (U = 1 eV on V)", "starting_structure": "a calculated one, made by putting other elements into a structure from the Materials Project or the Crystallography Open Database and relaxing it with the learned potential PET-OMat"}, "values": {"filled_shells": {"V 3d": {"electrons_per_atom": 3.5, "centre_eV": -1.94, "lower_mark_eV": -4.3, "upper_mark_eV": -0.5}, "S 3p": {"electrons_per_atom": 4.7, "centre_eV": -2.4, "lower_mark_eV": -4.2, "upper_mark_eV": -0.8}, "I 5p": {"electrons_per_atom": 5.2, "centre_eV": -2.17, "lower_mark_eV": -4.1, "upper_mark_eV": -0.5}, "Br 4p": {"electrons_per_atom": 5.4, "centre_eV": -3.0, "lower_mark_eV": -4.4, "upper_mark_eV": -1.3}}, "shares_within_0.3_eV_of_the_valence_band_top_percent": {"I 5p": 53, "V 3d": 28, "Br 4p": 10, "S 3p": 8, "the rest": 1}, "shares_within_0.3_eV_of_the_conduction_band_bottom_percent": {"V 3d": 81, "I 5p": 9, "Br 4p": 7, "S 3p": 2, "the rest": 1}, "shares_of_the_highest_filled_state_percent": {"I 5p": 66, "V 3d": 19, "Br 4p": 13, "S 3p": 2, "the rest": 1}, "shares_of_the_lowest_empty_state_percent": {"V 3d": 84, "Br 4p": 5, "I 5p": 5, "S 3p": 4, "the rest": 3}, "other_spins_edge_below_the_valence_band_top_eV": 0.12, "other_spins_edge_above_the_conduction_band_bottom_eV": 1.32, "top_and_bottom_have_opposite_spins": false}, "ground_state": {"method": "r²SCAN+U+rVV10", "program": "our DFT code", "energy_above_hull_meV_per_atom": 55, "magnetic_order": "ferromagnetic"}, "notes_on_the_results": {"notes": ["The remaining notes are on the crystal's structure and ground state.", "The crystal's relaxation began in space group P3m1 with 11 atoms in the primitive cell, and didn't keep that symmetry.", "The electrons with a U may settle in several states, and this is the lowest that a search found in this cell."]}, "run_times": {"this_property": ["Our DFT code, r²SCAN+U+rVV10 single point with density of states (11 atoms, 5×5×5 k-mesh, 9×9×9 k-mesh for the density of states, spin-polarised): 4.0 min on 16 vCPUs (Intel Xeon)."]}}